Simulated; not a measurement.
{"formula": "C12H12HgI2N2", "space_group": "P-1", "property": "electric field gradients and quadrupole couplings", "method": {"name": "r²SCAN+rVV10", "program": "dft", "known_error": "These runs use's own PAW data, which differ from the ground state's."}, "notes": ["The gradients are for atoms at rest. Vzz is the tensor's principal value of largest size. A coupling is the size of eQVzz/h, for the isotope's tabulated quadrupole moment Q (Stone, IAEA, INDC(NDS)-0833, 2021). A site's number counts its element's sites in the structure's order.", "Spin–orbit coupling is left out, which can move the gradients at and beside Hg and I. In our tests it moved some heavy elements' by next to nothing, and Bi's in Bi₂Se₃ by over half.", "We haven't compared a gradient at Hg with measurement, so the known error doesn't cover it.", "Our tests had no ²H, and no ¹⁴N in a molecule. Where water or a CH₃, NH₃ or NH₄ group turns, a measured coupling is an average, and can be far smaller.", "The remaining notes are on the crystal's structure and ground state.", "In a crystal of molecules, the gap in r²SCAN+rVV10 was typically 35 to 45% narrower than by G₀W₀ in our tests.", "With spin–orbit coupling a gap in r²SCAN+rVV10 is usually too narrow, so it needn't be nearer the real one than the gap without."], "caution": "Some of these results are doubtful; see the notes after them.", "values": {"sites": {"N1": {"Vzz_1e21_V_per_m2": -7.1, "asymmetry": 0.13, "isotope": "14N", "quadrupole_coupling_size_MHz": 3.51, "highest_NQR_line_MHz": 2.75}, "N2": {"Vzz_1e21_V_per_m2": -6.53, "asymmetry": 0.11, "isotope": "14N", "quadrupole_coupling_size_MHz": 3.23, "highest_NQR_line_MHz": 2.51}, "H1": {"Vzz_1e21_V_per_m2": 2.65, "asymmetry": 0.04, "isotope": "2H", "quadrupole_coupling_size_MHz": 0.183, "highest_NQR_line_MHz": 0.139}, "H2": {"Vzz_1e21_V_per_m2": 2.75, "asymmetry": 0.08, "isotope": "2H", "quadrupole_coupling_size_MHz": 0.19, "highest_NQR_line_MHz": 0.146}, "H3": {"Vzz_1e21_V_per_m2": 2.68, "asymmetry": 0.09, "isotope": "2H", "quadrupole_coupling_size_MHz": 0.185, "highest_NQR_line_MHz": 0.143}, "H4": {"Vzz_1e21_V_per_m2": 2.7, "asymmetry": 0.05, "isotope": "2H", "quadrupole_coupling_size_MHz": 0.187, "highest_NQR_line_MHz": 0.142}, "H5": {"Vzz_1e21_V_per_m2": 2.7, "asymmetry": 0.08, "isotope": "2H", "quadrupole_coupling_size_MHz": 0.187, "highest_NQR_line_MHz": 0.144}, "H6": {"Vzz_1e21_V_per_m2": 2.59, "asymmetry": 0.04, "isotope": "2H", "quadrupole_coupling_size_MHz": 0.179, "highest_NQR_line_MHz": 0.136}, "H7": {"Vzz_1e21_V_per_m2": 2.69, "asymmetry": 0.09, "isotope": "2H", "quadrupole_coupling_size_MHz": 0.186, "highest_NQR_line_MHz": 0.143}, "H8": {"Vzz_1e21_V_per_m2": 2.73, "asymmetry": 0.03, "isotope": "2H", "quadrupole_coupling_size_MHz": 0.188, "highest_NQR_line_MHz": 0.143}, "H9": {"Vzz_1e21_V_per_m2": 2.59, "asymmetry": 0.08, "isotope": "2H", "quadrupole_coupling_size_MHz": 0.179, "highest_NQR_line_MHz": 0.138}, "H10": {"Vzz_1e21_V_per_m2": 2.69, "asymmetry": 0.06, "isotope": "2H", "quadrupole_coupling_size_MHz": 0.186, "highest_NQR_line_MHz": 0.142}, "H11": {"Vzz_1e21_V_per_m2": 2.64, "asymmetry": 0.04, "isotope": "2H", "quadrupole_coupling_size_MHz": 0.182, "highest_NQR_line_MHz": 0.139}, "H12": {"Vzz_1e21_V_per_m2": 2.67, "asymmetry": 0.03, "isotope": "2H", "quadrupole_coupling_size_MHz": 0.184, "highest_NQR_line_MHz": 0.139}, "Hg": {"Vzz_1e21_V_per_m2": 18.2, "asymmetry": 0.27, "Vzz_axis": "at 60° to its shortest bond (to N)", "isotope": "201Hg", "quadrupole_coupling_size_MHz": 171, "highest_NQR_line_MHz": 86.3}, "C1": {"Vzz_1e21_V_per_m2": 2.92, "asymmetry": 0.18}, "C2": {"Vzz_1e21_V_per_m2": 3.19, "asymmetry": 0.64}, "C3": {"Vzz_1e21_V_per_m2": 1.02, "asymmetry": 0.4}, "C4": {"Vzz_1e21_V_per_m2": 4.34, "asymmetry": 0.09}, "C5": {"Vzz_1e21_V_per_m2": 2.81, "asymmetry": 0.12}, "C6": {"Vzz_1e21_V_per_m2": 2.61, "asymmetry": 0.62}, "C7": {"Vzz_1e21_V_per_m2": 2.6, "asymmetry": 0.7}, "C8": {"Vzz_1e21_V_per_m2": 2.9, "asymmetry": 0.11}, "C9": {"Vzz_1e21_V_per_m2": 3.6, "asymmetry": 0.71}, "C10": {"Vzz_1e21_V_per_m2": 4.29, "asymmetry": 0.14}, "C11": {"Vzz_1e21_V_per_m2": 3.18, "asymmetry": 0.02}, "C12": {"Vzz_1e21_V_per_m2": 0.89, "asymmetry": 0.76}, "I1": {"Vzz_1e21_V_per_m2": -31.2, "asymmetry": 0.94, "isotope": "127I", "quadrupole_coupling_size_MHz": 520, "highest_NQR_line_MHz": 139}, "I2": {"Vzz_1e21_V_per_m2": 56.2, "asymmetry": 0.04, "isotope": "127I", "quadrupole_coupling_size_MHz": 935, "highest_NQR_line_MHz": 280}}}, "structure": {"cell": {"a": 7.862, "b": 10.273, "c": 9.886, "alpha": 69.35, "beta": 86.47, "gamma": 72.94}, "sites": [["N", "2i", 0.164, 0.3009, 0.4148], ["N", "2i", 0.2858, 0.5322, 0.2834], ["H", "2i", -0.0049, 0.1986, 0.9033], ["H", "2i", 0.0742, 0.014, 0.6682], ["H", "2i", 0.1028, 0.1254, 0.4006], ["H", "2i", 0.0982, 0.0195, 0.9048], ["H", "2i", 0.2028, 0.3727, 0.7159], ["H", "2i", 0.2264, 0.1254, 0.9314], ["H", "2i", 0.2531, 0.5632, 0.6117], ["H", "2i", 0.2385, 0.8584, 0.535], ["H", "2i", 0.3718, 0.6651, 0.1001], ["H", "2i", 0.4246, 0.8269, 0.2182], ["H", "2i", 0.4311, 0.8823, 0.4386], ["H", "2i", 0.445, 0.7366, 0.606], ["Hg", "2i", 0.2145, 0.3909, 0.1566], ["C", "2i", 0.1059, 0.1164, 0.6224], ["C", "2i", 0.1223, 0.177, 0.4749], ["C", "2i", 0.1121, 0.1287, 0.8715], ["C", "2i", 0.132, 0.1879, 0.7124], ["C", "2i", 0.1783, 0.3165, 0.648], ["C", "2i", 0.1952, 0.37, 0.4987], ["C", "2i", 0.2537, 0.5016, 0.4247], ["C", "2i", 0.2799, 0.5878, 0.498], ["C", "2i", 0.3467, 0.6454, 0.2138], ["C", "2i", 0.341, 0.7079, 0.4261], ["C", "2i", 0.376, 0.7357, 0.2804], ["C", "2i", 0.3672, 0.8015, 0.5045], ["I", "2i", 0.1611, 0.6231, 0.8811], ["I", "2i", 0.4557, 0.1401, 0.148]], "relaxed_in": "r²SCAN+rVV10", "starting_structure": "a measured one from the Crystallography Open Database"}, "ground_state": {"method": "r²SCAN+rVV10", "program": "dft", "energy_above_hull_meV_per_atom": 178, "magnetic_order": "none"}, "notes_on_the_results": {"notes": ["Where the asymmetry is near 1, Vzz's sign and axis say little.", "The remaining notes are on the crystal's structure and ground state.", "The crystal's relaxation moved far from the starting structure.", "Its volume ends 7% smaller and its cell's a ends 7% shorter than in the measured structure from which it began. The calculation leaves out thermal and zero-point expansion."]}, "run_times": {"this_property": ["r²SCAN+rVV10 single point with electric field gradients (58 atoms, 60 k-points): 3.4 min on 4 vCPUs (Intel Xeon)."]}}